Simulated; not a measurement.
{"formula": "AgRhO3", "space_group": "Pmma", "property": "Bader charges", "method": {"name": "r²SCAN, with Bader's analysis of the density", "program": "our DFT code", "known_error": "In our tests on over 100 crystals, our DFT code's and VASP's mean charges of an element differed by 0.01 e in the median, and by about 0.3 e at most, in perchlorates, where our DFT code's match a calculation with all the electrons."}, "notes": ["A Bader charge is not an oxidation state: in a salt it's usually smaller, and in an alloy it also counts how the atoms share the space.", "Our own script averages the atoms' charges, and gives any maximum of the density on a bond between two like atoms of a non-metal or metalloid to those atoms.", "Electrons between the atoms, as in an electride, count as an atom's unless the density has a maximum there.", "The remaining notes are on the crystal's structure and ground state.", "Without a U, r²SCAN can turn an insulating oxide or halide with moments into a metal.", "r²SCAN can give a metal moments that are too large, or that the real one lacks, and can choose the wrong order."], "caution": "The crystal's structure or ground state is in some doubt; see the notes after the results.", "values": {"mean_charges_e": {"Ag": 0.93, "Rh": 1.67, "O": -0.87}, "mean_basin_volumes_Å3": {"Ag": 15.7, "Rh": 10.9, "O": 10.5}}, "structure": {"cell": {"a": 7.216, "b": 3.046, "c": 5.292}, "sites": [["Ag", "2e", 0.25, 0, 0.4859], ["Rh", "2b", 0, 0.5, 0], ["O", "2f", 0.25, 0.5, 0.1251], ["O", "4i", 0.0302, 0, 0.7577]], "relaxed_in": "r²SCAN", "starting_structure": "a calculated one from the Alexandria database"}, "ground_state": {"method": "r²SCAN", "program": "our DFT code", "energy_above_hull_meV_per_atom": 64, "magnetic_order": "antiferromagnetic", "kind_of_order_is_decided_in_this_method": false}, "notes_on_the_results": {"notes": ["The remaining notes are on the crystal's structure and ground state.", "The magnetic order is undecided, since the lowest states are too close to rank with confidence."]}, "run_times": {"this_property": ["Our DFT code, r²SCAN single point with Bader charges (20 atoms, 360 k-points, spin-polarised): 38 s on 16 vCPUs (AMD EPYC)."]}}